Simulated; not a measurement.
{"formula": "CuNiRhF6", "space_group": "P4_2nm", "property": "electronic permittivity and Born charges", "method": {"name": "HSE06 perturbation theory, with the ions held, on the structure from r²SCAN+U (U = 2.4 eV on Ni)", "program": "dft", "known_error": "In our tests of HSE06 on 15 magnetic insulators, beside four in which it gave no value or didn't finish, the electronic permittivity was typically 6% from the measured one, and no crystal's mean error was much over 10%, except in two compounds of Eu, whose values were 20 and 51% too high, but no tested crystal had a moment on a 4d or 5d metal."}, "notes": ["The remaining notes are on the crystal's structure and ground state.", "r²SCAN+U can choose the wrong magnetic order, or give one to a crystal that really has none."], "caution": "Some of these results are doubtful; see the notes after them.", "values": {"electronic_permittivity": null, "refractive_index": null, "principal_refractive_indices": null, "birefringence": null, "reflectance_below_the_gap": null, "electronic_polarisability_Å3_per_formula_unit": null, "electronic_permittivity_tensor": null, "born_charges_e": null}, "structure": {"cell": {"a": 4.704, "c": 9.607}, "sites": [["Cu", "2a", 0, 0, 0], ["Ni", "2a", 0, 0, 0.3334], ["Rh", "2a", 0, 0, 0.667], ["F", "4c", 0.1939, 0.1939, 0.5005], ["F", "4c", 0.197, 0.197, 0.1717], ["F", "4c", 0.2007, 0.2007, 0.8299]], "relaxed_in": "r²SCAN+U (U = 2.4 eV on Ni)", "starting_structure": "a calculated one from the Alexandria database"}, "ground_state": {"method": "r²SCAN+U", "program": "dft", "energy_above_hull_meV_per_atom": 100, "magnetic_order": "ferrimagnetic"}, "notes_on_the_results": {"notes": ["No permittivity is given. In HSE06 this magnet came out with no gap, or almost none. Its states weren't searched in that functional, so that needn't be the lowest.", "The remaining notes are on the crystal's structure and ground state.", "The crystal has moments on Cu, which has no U, and in our tests on such compounds so narrow a gap in r²SCAN+U was typically a seventh of HSE06's."]}, "run_times": {"this_property": ["HSE06 single point (18 atoms, 75 k-points, spin-polarised): 17 min on 16 vCPUs (Intel Xeon)."]}}